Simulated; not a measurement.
{"formula": "CuInHfS4", "space_group": "Imma", "property": "point defect", "of": {"defect": "Co on Hf's site"}, "method": {"name": "r²SCAN supercell at one k-point, searched from several starting structures in PBEsol, corrected for its size, and set against HSE06's band edges", "program": "VASP 6.6.1, with our DFT code for the band edges and the permittivity, and pydefect 0.10.1 for the correction", "known_error": "Twenty-nine levels of Ti to Cu, nearly all in tetrahedral semiconductors, were 0.2 eV from measured ones on average, but both in gaps of over 3.5 eV were 0.8 too high; formation energies were 0.5 eV off for Schottky and Frenkel pairs, nearly all in halides, and a like calculation of neutral oxygen vacancies was 0.8 eV off."}, "notes": ["Charges from +3 to −3 were calculated, in a supercell of 56 atoms whose images lie 10.4 Å apart. There, at one mean-value k-point, away from Γ, VASP relaxed 32 defect structures with PBEsol, and then, with r²SCAN, the best at each charge that the defect held. A relaxation stops, often at its first step in the second functional, once it is predicted to gain under 4 meV more in the first or 8 meV in the second, and that gain is counted. One that runs out of steps may have up to 50 meV left. The size correction (after Kumagai and Oba) uses a static permittivity of 16 to 31 by axis, from our DFT code's perturbation theory with r²SCAN. That functional gives this crystal a direct gap of only 0.54 eV, so the permittivity is a rough one, from a coarse k-mesh that avoids the points of high symmetry.", "The remaining notes are on the crystal's structure and ground state.", "r²SCAN puts Cu's and Ag's filled d levels too high, so such a compound's gap is typically 0.6 to 1.1 eV too narrow, and can close."], "caution": "Some of these results are doubtful; see the notes after them.", "values": {"host_band_gap_eV": 1.3, "stable_charges": [0, -1, -2], "transition_levels": [{"charges": "0/-1", "above_valence_band_eV": 0.02, "below_conduction_band_eV": 1.28, "kind": "shallow acceptor"}, {"charges": "-1/-2", "above_valence_band_eV": 1.18, "below_conduction_band_eV": 0.11}], "formation_energy_with_fermi_level_at_valence_band_top_eV": {"0": 1.58, "-1": 1.6, "-2": 2.79}, "formation_energy_with_fermi_level_in_mid_gap_eV": 0.95, "growth_for_these_energies": {"favours_the_defect": "most", "chemical_potentials_from_elements_at_0_K_eV": {"Co": -1.37, "Hf": -5.27}, "in_equilibrium_with": ["the phases into which the crystal would decompose, in its place", "solid HfS₂ from the Materials Project", "solid CuInS₂ from the Materials Project", "solid HfS₃ from the Materials Project", "solid CuCo₂S₄ from the Materials Project", "solid CuIn₅S₈ from the Materials Project"]}, "unpaired_electrons": {"-1": 0, "-2": 3}}, "structure": {"cell": {"a": 7.321, "b": 7.398, "c": 10.643}, "sites": [["Cu", "4e", 0, 0.25, 0.6203], ["In", "4a", 0, 0, 0], ["Hf", "4c", 0.25, 0.25, 0.25], ["S", "8h", 0, 0.0093, 0.2546], ["S", "8i", 0.2469, 0.25, 0.0085]], "relaxed_in": "r²SCAN", "starting_structure": "a calculated one from the Alexandria database"}, "ground_state": {"method": "r²SCAN", "program": "our DFT code", "energy_above_hull_meV_per_atom": 26, "magnetic_order": "none"}, "notes_on_the_results": {"notes": ["Aligned by the mean electrostatic potential, HSE06's valence-band top lies 0.60 eV below r²SCAN's, and its conduction-band bottom 0.14 eV above r²SCAN's, whose gap is 0.56 eV with the supercell's settings. These values leave out spin–orbit coupling, which hardly changes the ground state's gap. Unless it is said below, a deep level stays put while those edges move, so its depth changes by that edge's shift.", "The level (0/−1) is shallow: no deeper state of its hole was found by a search that began in PBEsol, and a hydrogen-like model with a calculated band mass of 0.61 free-electron masses binds it by roughly 0.018 eV.", "At a charge of −1, it has 6 S at 2.35 to 2.38 Å, where Hf had 6 S at 2.56 Å. At a charge of −2, with three unpaired electrons and 87% of the atoms' spin on one Co, it has 6 S at 2.47 to 2.55 Å, where Hf had 6 S at 2.56 Å.", "These energies put the crystal 26 meV per atom above its competing phases of other formulas, which is within the functional's error, so it is taken as level with them, which narrows the chemical potentials' range or fixes them.", "Where Co has a partly filled d or f shell, its levels are less sure, since r²SCAN misplaces such a shell. That near the conduction-band bottom, and at so high a charge, (−1/−2) may not lie in the gap at all, given the error of the correction for the cell's size.", "These further numbers aren't settled. A state at a charge of 0 isn't counted, since some of the charge is in a band. If it is counted, then by r²SCAN's own states, at +2, +1, 0, −1 and −2, (0/−1) lies 0.45 eV inside the valence band. A carrier in a wide orbital is counted from its band edge there, and moves with it from r²SCAN to HSE06. The energy of so spread a hole depends on the cell. At its one k-point, the perfect crystal's highest filled level lies 0.15 eV below the valence-band top.", "The level (−1/−2) lies inside r²SCAN's own conduction band, and would leave the gap if it moved with that edge to HSE06's. Only the nearest neighbours are listed, so longer bonds may be left out."]}, "run_times": {"this_property": ["Our DFT code, r²SCAN single point (14 atoms, 45 k-points): 16 s on 4 vCPUs (Intel Xeon).", "Our DFT code, HSE06 single point (14 atoms, 4×4×4 k-mesh): 1.7 min on 16 vCPUs (Intel Xeon).", "Our DFT code, r²SCAN single point with band energies (14 atoms, 4×4×4 k-mesh, bands at 4 k-points): 14 s on 4 vCPUs (Intel Xeon).", "Our DFT code, r²SCAN DFPT permittivity and Born charges with their ground state (14 atoms, 3×3×3 k-mesh): 4.8 min on 16 vCPUs (Intel Xeon).", "Our DFT code, r²SCAN DFPT Γ-point phonons with their ground state (14 atoms, 3×3×3 k-mesh): 13 min on 16 vCPUs (Intel Xeon).", "pydefect, finite-size charge corrections, 37 runs: 1 to 4 s each on 4 vCPUs, summing to 83 s.", "Its runs, timed or not, include those on the perfect crystal, and any on an element, but not those behind its hull of competing phases."]}}